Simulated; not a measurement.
{"material": "amorphous Si₆₁N₂₃C₁₁O₅ at 2.734 g/cm³", "family": "covalent amorphous films", "design": {"base": "Si", "second": "C", "second_percent": 11, "third": "O", "third_percent": 5, "fourth": "N", "fourth_percent": 23, "packing": 104}, "nominal_atomic_percent": {"C": 11.0, "N": 23.0, "O": 5.0, "Si": 61.0}, "method": "One cell of this glass, which learned potentials quenched from the melt and DFT then relaxed. One cell's values scatter about the glass's. Springs hindered gas molecules from forming while it was hot, and O from bonding to C or H. The density is an input. So fast a quench leaves far more dangling bonds than a real film has, and the composition may really crystallise or unmix. VASP then calculated the cells in r²SCAN+rVV10 at one k-point, without spin. A cell counts as relaxed if no force is over 0.15 eV/Å. A learned potential proposes how the ions follow a strain or a field, and directions in which it slides are pinned. That can leave one cell's modulus a fifth too high. The moduli are Voigt's averages, an upper bound. Neighbours are counted within 0.4 Å of the sum of their covalent radii but not across four-membered rings, and their means are over the atoms other than hydrogen. The mean bond length averages each kind of bond's median, and leaves out bonds to hydrogen. The formation energy is from the elements' crystals and molecules, whose runs had their own cutoff and k-meshes, with no correction. The electrons' responses are plain r²SCAN's. The spectrum is of independent electrons on a finer mesh, with the empty bands raised by HSE06's shift. The index is at 633 nm, from ε∞ in a finite field, with that spectrum's dispersion. A defect's absorption can pull a cell's index below √ε∞.", "check_against_measurements": {"summary": "Against measurements on deposited films, at their measured densities, this method's mean error, and its root-mean-square error in a change, were: Young's modulus 15% high and 31% (9 cases, and 4 with no value); index 31% high and 76% (10 cases, and 7 with no value); dielectric constant κ 4% low and 23% (13 cases, and 1 with no value). Over amorphous materials of all sorts, they were 1% high and 2% for 50 bond lengths, and 1% high and 13% for 53 coordination numbers. The index did no better than predicting no change. No formation energy or thermal conductivity was compared.", "properties": {"Young's modulus": {"bar": "missed, with an error in a change of 31%, against a bar of 22% and 143% for predicting no change", "least_change_taken_as_resolved": "37%"}, "dielectric constant κ": {"bar": "missed, with an error in a change of 23%, against a bar of 15% and 40% for predicting no change", "least_change_taken_as_resolved": "27%"}, "mean bond length": {"bar": "missed, with an error in a change of 2.7% among films, against a bar of 2% and 22% for predicting no change", "least_change_taken_as_resolved": "4%"}, "mean coordination number": {"bar": "missed, with an error in a change of 13% (15% among films), against a bar of 10% and 69% for predicting no change", "least_change_taken_as_resolved": "17%"}}, "failed": {"refractive index": "an error in a change of 76%, against a bar of 3.5% and 18% for predicting no change"}}, "atoms_in_the_cell": {"C": 11, "N": 22, "O": 5, "Si": 60}, "density_g_per_cm3": 2.734, "youngs_modulus_gpa": 181.161, "mean_coordination": 3.653, "mean_bond_length_angstrom": 1.983, "formation_energy_ev_per_atom": -0.412, "pressure_gpa": 1.972, "bulk_modulus_gpa": 119.937, "shear_modulus_gpa": 72.566, "hse06_gap_between_levels_at_gamma_ev": 0.913, "failures": ["It gave no response to a field. The electrons didn't reach self-consistency."], "structure_from_the_learned_potential": {"cubic_cell_side_angstrom": 11.023, "positions_angstrom": {"C": [[6.081, 8.755, 1.009], [5.628, 4.505, 7.468], [3.6, 10.792, 2.102], [0.389, 0.668, 9.029], [7.788, 2.153, 7.574], [8.387, 2.288, 9.036], [10.264, 1.727, 0.284], [4.99, 1.714, 6.288], [5.127, 7.881, 1.509], [4.423, 4.254, 4.621], [4.304, 2.457, 0.938]], "N": [[4.906, 4.453, 10.475], [2.721, 8.243, 8.503], [5.994, 4.108, 2.241], [4.351, 6.523, 8.923], [8.579, 8.524, 9.464], [3.178, 0.523, 8.257], [10.84, 3.529, 9.097], [7.315, 10.826, 10.046], [4.758, 10.644, 10.301], [1.819, 5.417, 8.778], [1.101, 4.348, 0.337], [5.48, 1.993, 9.226], [2.342, 0.498, 10.979], [2.44, 6.839, 0.027], [5.72, 1.535, 3.378], [1.608, 2.201, 2.099], [5.857, 8.689, 8.977], [7.174, 1.932, 0.795], [0.902, 6.503, 2.255], [3.328, 5.121, 1.943], [2.596, 2.824, 9.543], [6.989, 6.194, 9.604]], "O": [[9.824, 3.376, 4.054], [0.039, 2.483, 6.408], [1.587, 3.332, 4.71], [3.294, 1.664, 4.096], [0.793, 0.86, 4.289]], "Si": [[6.938, 5.17, 6.147], [5.918, 2.369, 1.882], [7.053, 9.505, 2.419], [8.094, 0.315, 6.973], [5.117, 10.828, 3.25], [3.52, 5.571, 3.607], [1.89, 5.64, 1.14], [9.057, 10.509, 4.944], [0.333, 3.004, 1.228], [8.785, 5.973, 1.752], [9.568, 3.801, 2.479], [10.552, 7.41, 7.176], [4.272, 5.138, 6.302], [0.168, 10.527, 7.613], [2.306, 9.459, 2.572], [11.002, 9.675, 1.681], [10.293, 3.703, 5.562], [4.913, 7.664, 5.822], [2.087, 4.979, 7.086], [8.784, 10.239, 9.29], [8.814, 1.84, 1.479], [3.298, 8.065, 0.932], [0.286, 10.652, 5.265], [7.169, 7.443, 6.458], [8.454, 5.744, 10.428], [9.952, 7.395, 9.685], [10.202, 1.983, 9.482], [4.786, 0.325, 8.755], [2.729, 6.725, 9.379], [6.016, 4.94, 3.82], [4.706, 2.38, 4.571], [7.102, 1.518, 10.151], [5.316, 7.212, 3.338], [1.522, 8.71, 7.345], [7.783, 7.44, 3.354], [1.422, 6.675, 3.94], [10.651, 10.933, 10.679], [6.104, 9.627, 10.394], [2.929, 1.347, 1.372], [4.135, 9.956, 5.307], [5.938, 2.674, 7.549], [7.242, 7.689, 8.746], [10.637, 7.368, 1.324], [3.201, 0.963, 6.566], [1.873, 8.882, 4.856], [3.469, 10.242, 0.288], [1.655, 2.813, 6.348], [1.746, 2.028, 3.761], [8.509, 3.762, 6.844], [9.012, 8.186, 5.328], [0.335, 5.745, 5.784], [9.005, 10.778, 2.591], [4.61, 4.297, 1.179], [4.239, 2.893, 10.192], [4.464, 8.033, 8.121], [5.78, 10.969, 6.688], [9.184, 4.116, 9.019], [1.333, 4.058, 9.686], [5.544, 5.387, 9.176], [2.094, 1.143, 9.418]]}}, "structure_relaxed_by_dft": {"cubic_cell_side_angstrom": 11.023, "positions_angstrom": {"C": [[6.111, 8.753, 0.992], [5.634, 4.529, 7.453], [3.627, 10.777, 2.081], [0.395, 0.69, 9.028], [7.769, 2.186, 7.58], [8.375, 2.305, 9.051], [10.246, 1.739, 0.288], [4.961, 1.714, 6.292], [5.155, 7.838, 1.47], [4.409, 4.255, 4.64], [4.308, 2.465, 0.945]], "N": [[4.923, 4.45, 10.473], [2.717, 8.236, 8.513], [5.997, 4.088, 2.254], [4.353, 6.521, 8.922], [8.579, 8.525, 9.399], [3.191, 0.509, 8.27], [10.824, 3.547, 9.102], [7.342, 10.825, 10.016], [4.791, 10.697, 10.317], [1.808, 5.415, 8.761], [1.107, 4.341, 0.332], [5.485, 2.008, 9.226], [2.362, 0.501, 10.973], [2.455, 6.828, 0.023], [5.718, 1.531, 3.39], [1.61, 2.191, 2.105], [5.843, 8.712, 8.987], [7.164, 1.897, 0.801], [0.9, 6.49, 2.244], [3.341, 5.136, 1.947], [2.6, 2.83, 9.545], [6.985, 6.215, 9.617]], "O": [[9.771, 3.325, 4.08], [0.042, 2.435, 6.41], [1.577, 3.306, 4.716], [3.288, 1.628, 4.081], [0.786, 0.825, 4.269]], "Si": [[6.959, 5.167, 6.101], [5.913, 2.353, 1.888], [7.11, 9.489, 2.393], [8.044, 0.361, 6.994], [5.143, 10.814, 3.239], [3.534, 5.573, 3.617], [1.901, 5.632, 1.133], [9.027, 10.571, 4.987], [0.347, 3.0, 1.23], [8.799, 5.971, 1.788], [9.576, 3.77, 2.508], [10.593, 7.422, 7.119], [4.254, 5.18, 6.318], [0.15, 10.473, 7.671], [2.325, 9.449, 2.56], [11.011, 9.701, 1.665], [10.274, 3.664, 5.587], [4.864, 7.68, 5.853], [2.075, 4.963, 7.08], [8.807, 10.256, 9.177], [8.798, 1.823, 1.486], [3.336, 8.065, 0.896], [0.269, 10.673, 5.315], [7.112, 7.43, 6.452], [8.43, 5.755, 10.465], [9.936, 7.382, 9.643], [10.19, 1.988, 9.471], [4.809, 0.339, 8.757], [2.73, 6.714, 9.371], [5.988, 4.934, 3.811], [4.68, 2.365, 4.584], [7.11, 1.507, 10.151], [5.379, 7.19, 3.268], [1.552, 8.728, 7.334], [7.824, 7.478, 3.393], [1.404, 6.696, 3.938], [10.645, 10.967, 10.655], [6.122, 9.657, 10.402], [2.943, 1.341, 1.378], [4.182, 9.916, 5.312], [5.915, 2.688, 7.545], [7.211, 7.697, 8.734], [10.653, 7.373, 1.317], [3.178, 0.922, 6.574], [1.804, 8.891, 4.845], [3.494, 10.248, 0.265], [1.666, 2.789, 6.359], [1.742, 2.0, 3.763], [8.509, 3.79, 6.888], [8.965, 8.263, 5.391], [0.318, 5.698, 5.766], [9.037, 10.787, 2.634], [4.621, 4.298, 1.178], [4.243, 2.889, 10.2], [4.459, 8.04, 8.14], [5.774, 10.987, 6.682], [9.163, 4.131, 9.064], [1.331, 4.052, 9.674], [5.552, 5.389, 9.172], [2.098, 1.149, 9.41]]}}, "run_times": ["melt and quenches on learned NEPs in LAMMPS, and an anneal on PET-MAD-S 1.6, 6 runs (98 to 102 atoms): 3,389 to 4,052 s each on 4 vCPUs (AMD EPYC, Intel Xeon).", "r²SCAN+rVV10 relaxation in VASP, 6 runs (98 to 102 atoms): 332 to 1,114 s each on 16 vCPUs (AMD EPYC, Intel Xeon).", "r²SCAN response to a field in VASP, with no result: 4,685 s on 16 vCPUs (AMD EPYC).", "r²SCAN+rVV10 elastic constants in VASP, 6 runs (98 to 102 atoms): 531 to 1,127 s each on 16 vCPUs (AMD EPYC, Intel Xeon).", "HSE06 levels in VASP, 4 runs (98 to 102 atoms): 62 to 139 s each on 16 vCPUs (AMD EPYC, Intel Xeon).", "r²SCAN optical spectrum in VASP, 4 runs (98 to 102 atoms): 384 to 636 s each on 16 vCPUs (AMD EPYC).", "r²SCAN response to a field in VASP, 3 runs (98 to 102 atoms): 1,569 to 2,045 s each on 16 vCPUs (AMD EPYC, Intel Xeon).", "r²SCAN+rVV10 force constants in VASP, 3 runs (98 to 102 atoms): 372 to 532 s each on 16 vCPUs (AMD EPYC, Intel Xeon)."]}